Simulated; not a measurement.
{"formula": "AgZnF3", "space_group": "P4/mbm", "property": "refractive index and optical absorption", "method": {"name": "r²SCAN by independent particles, moved to HSE06's gap, without excitons, local fields, phonons or spin–orbit coupling", "program": "dft", "known_error": "In our tests on 54 crystals with direct gaps over 1.2 eV, it missed the refractive index measured below the gap by 3% on average, while Abbe numbers were about a quarter too high, and absorption near the edge was often only half the measured."}, "notes": ["The onsets share the error of HSE06's gap. In our tests on 80 compounds of Cu or Ag, HSE06 missed the measured gap by 0.35 eV on average, and was usually too narrow.", "The remaining notes are on the crystal's structure and ground state.", "r²SCAN puts Cu's and Ag's filled d levels too high, so such a compound's gap is typically 1 to 2 eV too narrow, and can close."], "caution": "Some of these results are doubtful; see the notes after them.", "values": {"refractive_index_at_long_wavelengths": 1.64, "electronic_permittivity": 2.7, "refractive_index_at_589_nm": 1.66, "birefringence_at_long_wavelengths": 0.001, "birefringence_at_589_nm": 0.001, "abbe_number": 51, "onset_of_direct_absorption_at_1_per_μm_eV": 4.41, "onset_above_band_gap_eV": 1.04, "onset_of_direct_absorption_at_10_per_μm_eV": 6.41, "direct_absorption_at_589_nm_per_μm": 0, "efficiency_of_an_ideal_solar_cell_0.5_μm_thick_by_direct_absorption_percent": 0.2}, "structure": {"cell": {"a": 5.537, "c": 4.037}, "sites": [["Ag", "2c", 0, 0.5, 0.5], ["Zn", "2a", 0, 0, 0], ["F", "2b", 0, 0, 0.5], ["F", "4g", 0.1852, 0.6852, 0]], "relaxed_in": "r²SCAN", "starting_structure": "a calculated one from the Alexandria database"}, "ground_state": {"method": "r²SCAN", "program": "dft", "energy_above_hull_meV_per_atom": 0, "magnetic_order": "none"}, "notes_on_the_results": {"notes": ["Every transition is moved up by 1.53 eV, which makes the least direct gap 3.37 eV, as in HSE06. That is also its band gap.", "The transition across r²SCAN's least direct gap, at Γ, is forbidden or nearly so: its Kane energy 2|p|²/m is under 0.01 eV. The first transition at that point whose mean Kane energy is 1 eV or more lies 2.90 eV higher.", "Direct absorption that is under 1 per μm, but can still matter in a thick piece, begins at the least direct gap of 3.37 eV.", "The polarisations' onsets lie close together: their spread, from where one reaches 1 per μm to where all do, is 0.06 eV.", "Up to 10 eV, the mean ε₂, smoothed by 0.1 eV, has a peak of 1.3 at 7.6 eV.", "Spin–orbit coupling, which is left out, narrows the band gap by 0.07 eV, and may move the onsets by as much."]}, "run_times": {"this_property": ["HSE06 single point with band energies (10 atoms, 64 k-points, bands at 1 k-point): 8 s on 16 vCPUs (AMD EPYC).", "r²SCAN single point with independent-particle optics (10 atoms, 175 k-points, 81 bands, k·p interpolation between the k-points): 30 s on 4 vCPUs (AMD EPYC).", "r²SCAN single point with independent-particle optics (10 atoms, 175 k-points, 1 k-point for the optics, 15 empty bands): 10 s on 4 vCPUs (AMD EPYC).", "Together these used 4.8 vCPU-minutes."]}}